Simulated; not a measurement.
{"formula": "RbFeSeS", "space_group": "C2/m", "property": "relaxed structure and formation energy", "method": {"name": "r²SCAN+rVV10", "program": "dft"}, "notes": ["A learned potential took the relaxation's first steps, and DFT finished it. No distortion of lower symmetry was looked for, except any that an order of spins or orbitals brings, so the crystal may be unstable against one.", "The hull is built from a list of measured and predicted phases of these elements, in the same method. Most of those were relaxed by a learned potential and then loosely by DFT, which in a few left the potential's cell as it was.", "In our tests the cohesive energies of 22 transition metals missed by 0.4 eV per atom on average, and a compound carries its elements' errors in proportion.", "Our list of phases has no other structure of this formula, so none was compared.", "Its gap is called direct or indirect in the zone of the magnetic cell, which is twice as large as the crystal's primitive cell and folds its bands.", "Without a U, the gap in r²SCAN+rVV10 of a compound with moments on an open d shell can be several times too narrow.", "r²SCAN+rVV10 can choose the wrong magnetic order, or give one to a crystal that really has none."], "values": {"formation_energy_eV_per_atom": -0.991, "energy_above_hull_meV_per_atom": 2, "cohesive_energy_eV_per_atom": 3.87, "band_gap_eV": 1.21, "gap_is_direct": false, "least_direct_gap_eV": 1.36, "density_g_per_cm3": 3.83, "volume_Å3_per_atom": 27.37, "magnetic_order": "antiferromagnetic", "kind_of_order_is_decided_in_this_method": true, "net_moment_μB_per_formula_unit": 0.0, "dimensions_of_bonding": 3, "is_polar": false, "nearest_neighbours_Å": {"Fe–S": 2.23, "Fe–Se": 2.35, "Rb–S": 3.34}, "neighbours": {"Rb": "4 S (2 at 3.34, 1 at 3.43 and 1 at 3.64 Å), 5 Se (2 at 3.68, 1 at 3.79 and 2 at 3.92 Å) and 2 Fe at 3.89 Å [1 more Se at 4.36 Å]", "Fe": "2 S at 2.23 Å, 2 Se at 2.35 Å and 2 Fe at 2.69 and 2.82 Å [FeS₂Se₂ tetrahedron, angles 106 to 112°]", "Se": "2 Fe at 2.35 Å (74° apart) and 5 Rb (2 at 3.68, 1 at 3.79 and 2 at 3.92 Å)", "S": "2 Fe at 2.23 Å (74° apart) and 4 Rb (2 at 3.34, 1 at 3.43 and 1 at 3.64 Å)"}, "lowest_mixture_of_other_formulas": [{"formula": "RbFeS2", "space_group": "C2/c", "share_of_atoms": 0.5, "formation_energy_eV_per_atom": -1.054, "structure_is_from": "the Materials Project"}, {"formula": "RbFeSe2", "space_group": "C2/c", "share_of_atoms": 0.5, "formation_energy_eV_per_atom": -0.933, "structure_is_from": "the Materials Project"}], "energy_above_that_mixture_meV_per_atom": 2}, "structure": {"cell": {"a": 13.086, "b": 5.508, "c": 7.052, "beta": 120.5}, "sites": [["Rb", "4i", 0.1793, 0, 0.6625], ["Fe", "4g", 0, 0.2444, 0], ["Se", "4i", 0.4831, 0, 0.7189], ["S", "4i", 0.157, 0, 0.127]], "relaxed_in": "r²SCAN+rVV10", "before_relaxation": {"source": "a calculated one from the Open Quantum Materials Database", "space_group": "Immm", "cell": {"a": 5.492, "b": 6.98, "c": 11.55}, "sites": [["Rb", "4i", 0, 0, 0.3186], ["Fe", "4e", 0.2566, 0, 0], ["Se", "4g", 0, 0.265, 0], ["S", "4j", 0.5, 0, 0.1492]]}}, "notes_on_the_results": {"notes": ["The crystal's relaxation began in space group Immm with 8 atoms in the primitive cell, and didn't keep that symmetry.", "Through its 2 Se and 2 S, Fe shares edges with 2 Fe. That count leaves out Rb.", "The formation energy is relative to bcc Rb, ferromagnetic bcc Fe, trigonal Se and orthorhombic S₈."], "on_the_method": {"known_error": "On compounds with a large volume per atom in our tests, it missed measured formation enthalpies by 0.06 eV per atom and volumes by 1.7% on average. Its competing phases and elements may have used any of our builds. Put on one zero, their energies agreed within 0.13 meV per atom in nine of ten, but about one magnetic run in fifty ended in another state."}}, "run_times": {"relaxation_and_ground_state": ["The learned potential PET-OMat, first guess at the structure, which DFT may not use (8 atoms): 9 s on 4 vCPUs (AMD EPYC).", "r²SCAN+rVV10 single point, 4 runs (8 atoms): from 10 s to 29 s (both of those: 48 k-points, spin-polarised) on 4 vCPUs (Intel Xeon), summing to 67 s.", "r²SCAN+rVV10 single point, 30 runs (spin-polarised): from 5 s (8 atoms, 240 k-points, light settings) to 35 s (16 atoms, 128 k-points, light settings) on 16 vCPUs, summing to 6.1 min.", "r²SCAN+rVV10 relaxation, 8 runs (spin-polarised): from 8 s (8 atoms, 48 k-points, 6 steps) to 34 s (16 atoms, 98 k-points, 8 steps) on 16 vCPUs (AMD EPYC), summing to 2.1 min.", "r²SCAN+rVV10 single point with band energies, 3 runs (16 atoms, 98 k-points, spin-polarised): from 12 s (bands at 14 k-points) to 35 s (bands at 62 k-points) on 16 vCPUs (AMD EPYC), summing to 63 s.", "Together these used 2.6 vCPU-hours."]}}